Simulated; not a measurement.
{"subject": "A step of wet etching: the Si–N bond of Si(CH₂SiH₃)(OH)₂–NHSiH₃, attacked in water by HF with HCl, with 3 further water molecules", "context": "The cluster is a free molecule that stands for one site of SiCN, with no lattice to hold it. The etchant is met in HF–HCl cleans. Clusters and etchants are crossed systematically, so this needn't be a workable etch, and one step's rate isn't a film's etch rate.", "cluster_smiles": "O[Si:1](O)(C[SiH3])[NH:2][SiH3]", "etchant_smiles": "[FH:3].Cl", "numbered_atoms": "1 is the centre, 2 leaves it, and 3 or an atom like it attacks. Protons on N, O, S and halogens are free to move, so the names are of the starting forms.", "total_charge": 0, "method": {"search": "A learned potential (OrbMol-v2), with a correction for the solvent that we fitted to DFT, searched at random for the complexes, intermediates and saddles, with protons passing directly or by way of the other molecules. It kept only paths on which the named etchant breaks the named bond, though a water may bind the centre too, and which leave the cluster's other bonds whole. So an attack by another of the molecules, on another bond or on a capping group may be faster. Most of that search ran on a quicker network that we taught to copy the potential, which then refined the lowest. All structures are closed shells, so no path by way of radicals, or of the solid's own electrons and holes, was searched.", "structures_and_vibrations": "B3LYP-D4 in PySCF, in a C-PCM continuum of water with SMD's radii (but at least 2 Å for metals), then converged the lowest candidates, followed each saddle downhill to both its ends by relaxations in short steps, and gave the vibrations, by differences of its forces. Its basis is def2-SVP on H to F, and def2-TZVP on heavier atoms without the main groups' f functions, with diffuse functions on N, chalcogens and halogens. Every structure, vibration and energy here is from DFT or beyond. ", "energies": "Final energies are single points by PySCF, in the def2-TZVPD basis with density fitting, in SMD's continuum of water at 25 °C, with SMD18's radii for Br and I and at least 2 Å for each metal. Elements past Kr have def2's scalar-relativistic core potentials, and there is no other relativity, no spin–orbit coupling and no counterpoise correction. The second continuum is C-PCM, with 1.2 times the van der Waals radii (1.32 Å for H, and at least 2.4 Å for metals) and no surface tensions. The values in a vacuum are on the same structures. There most ions with two or more negative charges don't bind their last electrons, which only the basis holds in. CCSD(T) is a composite estimate of its basis limit in a vacuum, with ωB97M-V's solvation energy added: Hartree–Fock in quadruple zeta, MP2's correlation extrapolated from triple and quadruple zeta (both by PySCF), and Psi4's DLPNO-CCSD(T) less its local MP2 in triple zeta, with its normal cut-offs, but for a tight one on pairs and looser ones on triples. The bases are jun-cc-pV(n+d)Z for H, B to F and Al to Cl, cc-pwCVnZ for the d block, and aug-cc-pwCVnZ less its highest diffuse shell for the heavier p block, with core potentials from Cu on. The d block's outer cores and the heavier p block's d shells are correlated, and other cores are frozen. On 14 small reactions of ours, the local approximation was 0.014 eV (0.6% of their mean size) from canonical CCSD(T) on average, and at most 0.04 eV (3%), and bound every complex a little too weakly. ωB97M-V was repeated in def2-QZVPPD, as a check of the basis. Psi4 repeated ωB97M-V as a second code, with PCMSolver's IEF-PCM on the same spheres, in the median of five tilings. It began from PySCF's orbitals in a small basis, and took from PySCF SMD's surface tensions and any core potentials' integrals.", "charges_and_bond_orders": "Charges, Wiberg's bond orders (both in intrinsic atomic orbitals) and frontier levels are ωB97M-V's in SMD. Atoms are numbered by their lines in that point's own structure, and angles are in degrees.", "free_energies": "A free energy adds to each method's energy the zero-point and thermal terms of a rigid rotor and harmonic oscillator, with Grimme's free-rotor entropy for soft modes, at 1 mol/L. Each state is the lowest arrangement that was found for it, with no symmetry number or entropy of conformers, so values are for one bond. Changes of conformer and of hydrogen bonds, the moves of protons away from an intermediate's centre or within the reactants' and products' complexes, and a metal's uptake of water are all taken to be fast.", "barriers_and_rates": "The barrier is the largest rise in free energy along the path, from the separate reactants, their complex, or any intermediate that is reached before that rise's top. B3LYP-D4, with estimated thermal terms, judges which minima off the path are so reached. But where such a minimum seemed deep enough to raise the barrier, and its way in lay within about 30 kJ/mol of that top, ωB97M-V at 25 °C settles it for all methods. Every method's barrier is along the path that is lowest by ωB97M-V, which needn't be its own lowest. Rates are Eyring's, with no tunnelling or recrossing. The continuum is that of pure water at 25 °C at every temperature, which is a rough stand-in for a hot or concentrated bath, and its own entropy is counted in the energy. Bringing molecules together costs a gas's entropy here, so a barrier from the separate reactants probably grows too fast with temperature, by roughly 15 kJ/mol in 100 K, and these rates give no reliable activation energy."}, "known_errors": "These calculations missed their check against measurements, in every method. On 31 measured rates of molecules in water, ωB97M-V's barriers are 13 kJ/mol (17%) off on average, which is over a hundredfold in rate. It orders 49 of 53 clearly different pairs of molecules' rates rightly, but its differences are about as far off as the measured ones are large. Against 19 etch rates of Si, Ge and their compounds, each taken as one site's barrier, it's 27 kJ/mol (30%) off, and orders only 16 of 21 clear pairs rightly, so it doesn't predict selectivities. Its 22 activation energies are 30 kJ/mol (51%) too low on average. No molecule tested an oxidation, fluoride's attack on Si, or any bond of Si or Ge but Si–O, and nothing tested HfO₂, ZrO₂, a low-k film or any III–V compound but AlN. For Si–N bonds, ωB97M-V's barriers are 38 kJ/mol (40%) too low on average against six etch rates of silicon nitride, and they wrongly make it faster than silica in dilute HF. In our own tests, three new searches in place of the one, with an earlier and less thorough way of following them up, moved 102 barriers by 4 kJ/mol (6%) on average, 13 of them by over 10, and by at most 26. Converging and vibrating the structures again in a triple-zeta basis on every atom moved 21 smaller cases' barriers by 1.2 kJ/mol (1.4%) on average, and by at most 4. The forces leave out the grid's response. Adding it, on a finer grid, moved 34 structures' free energies by 0.3 kJ/mol on average (0.4% of a typical barrier), and by at most 3.", "separate_reactants": {"about": "The zero of every level is the cluster alone at 1 mol/L, and the etchant together with its waters at 1 mol/L, each in the continuum. That leaves out the coming together of Cl⁻, H₃O⁺ and HF from a dilute bath, whose free energy is +45 kJ/mol by ωB97M-V at 1 mol/L, from three waters round each.", "cluster": {"centre": "Si2", "centre's_charge": 1.8, "centre's_neighbours": [{"atoms": "Si2–N6", "group": "NH(Si), which leaves", "length_ang": 1.714, "bond_order": 0.77, "charge": -1.21, "hydrogen_bonds_accepted": 0}, {"atoms": "Si2–O1", "group": "OH", "length_ang": 1.656, "bond_order": 0.73, "charge": -0.91, "hydrogen_bonds_accepted": 0, "angle_from_the_leaving_atom": 102}, {"atoms": "Si2–O3", "group": "OH", "length_ang": 1.655, "bond_order": 0.76, "charge": -0.91, "hydrogen_bonds_accepted": 0, "angle_from_the_leaving_atom": 111}, {"atoms": "Si2–C4", "group": "CH₂(Si)", "length_ang": 1.851, "bond_order": 0.77, "charge": -1.14, "angle_from_the_leaving_atom": 115}], "highest_filled_eV": -9.756, "lowest_empty_eV": 0.785}, "etchant_with_its_waters": {"molecules": "Cl⁻ + HF + H₃O⁺ + 2 H₂O", "highest_filled_eV": -9.801, "imaginary_modes_counted_as_real_per_cm": ["38i"]}}, "mechanism": "associative: the centre takes a new group, and the bond breaks afterwards", "lowest_path_found": [{"point": "the reactants' complex", "molecules": "Si₃CH₁₂NO₂⁺ + HF + Cl⁻ + 3 H₂O", "free_energy_at_25_C_kJ_per_mol": {"ωB97M-V": -0.6, "PBE0-D3(BJ)": -2.6, "r²SCAN-D4": 0.7, "LC-ωPBE-D3(BJ)": 2.1, "ωB97M-V in C-PCM": -6.1}, "energy_without_thermal_terms_by_ωB97M-V_kJ_per_mol": -73.8, "centre": "Si2", "centre's_charge": 1.79, "centre's_neighbours": [{"atoms": "Si2–N6", "group": "NH₂(Si), which leaves", "length_ang": 1.849, "bond_order": 0.55, "charge": -0.97, "hydrogen_bonds_accepted": 0}, {"atoms": "Si2–O1", "group": "OH", "length_ang": 1.62, "bond_order": 0.83, "charge": -0.91, "hydrogen_bonds_accepted": 0, "angle_from_the_leaving_atom": 106}, {"atoms": "Si2–O3", "group": "OH", "length_ang": 1.625, "bond_order": 0.81, "charge": -0.91, "hydrogen_bonds_accepted": 0, "angle_from_the_leaving_atom": 105}, {"atoms": "Si2–C4", "group": "CH₂(Si)", "length_ang": 1.833, "bond_order": 0.83, "charge": -1.12, "angle_from_the_leaving_atom": 108}]}, {"point": "saddle 1", "what": "Between the two ends of its descents, Si2–F8 forms.", "unstable_mode_per_cm": "180i", "that_mode_mostly_changes": ["Si2–F8", "O10–H24"], "free_energy_at_25_C_kJ_per_mol": {"ωB97M-V": 22.0, "PBE0-D3(BJ)": 29.4, "r²SCAN-D4": 25.4, "LC-ωPBE-D3(BJ)": 27.3, "ωB97M-V in C-PCM": 16.8}, "energy_without_thermal_terms_by_ωB97M-V_kJ_per_mol": -50.8, "centre": "Si2", "centre's_charge": 1.77, "centre's_neighbours": [{"atoms": "Si2–N6", "group": "NH₂(Si), which leaves", "length_ang": 1.885, "bond_order": 0.52, "charge": -0.94, "hydrogen_bonds_accepted": 0}, {"atoms": "Si2–O1", "group": "OH", "length_ang": 1.64, "bond_order": 0.77, "charge": -0.88, "hydrogen_bonds_accepted": 1, "angle_from_the_leaving_atom": 99}, {"atoms": "Si2–O3", "group": "OH", "length_ang": 1.64, "bond_order": 0.78, "charge": -0.88, "hydrogen_bonds_accepted": 0, "angle_from_the_leaving_atom": 93}, {"atoms": "Si2–C4", "group": "CH₂(Si)", "length_ang": 1.838, "bond_order": 0.82, "charge": -1.12, "angle_from_the_leaving_atom": 104}, {"atoms": "Si2–F8", "group": "F", "length_ang": 2.409, "bond_order": 0.14, "charge": -0.62, "hydrogen_bonds_accepted": 1, "angle_from_the_leaving_atom": 170}], "other_changing_bonds": [{"atoms": "O10–H24", "length_ang": 1.173, "bond_order": 0.46}]}, {"point": "intermediate 1", "what": "an adduct", "molecules": "Si₃CH₁₂NO₂F + Cl⁻ + H₃O⁺ + 2 H₂O", "free_energy_at_25_C_kJ_per_mol": {"ωB97M-V": -14.5, "PBE0-D3(BJ)": -9.6, "r²SCAN-D4": -13.4, "LC-ωPBE-D3(BJ)": -9.6, "ωB97M-V in C-PCM": -16.1}, "energy_without_thermal_terms_by_ωB97M-V_kJ_per_mol": -103.1, "centre": "Si2", "centre's_charge": 1.8, "centre's_neighbours": [{"atoms": "Si2–N6", "group": "NH₂(Si), which leaves", "length_ang": 2.087, "bond_order": 0.36, "charge": -0.95, "hydrogen_bonds_accepted": 0}, {"atoms": "Si2–O1", "group": "OH", "length_ang": 1.686, "bond_order": 0.69, "charge": -0.86, "hydrogen_bonds_accepted": 1, "angle_from_the_leaving_atom": 84}, {"atoms": "Si2–O3", "group": "OH", "length_ang": 1.673, "bond_order": 0.71, "charge": -0.87, "hydrogen_bonds_accepted": 1, "angle_from_the_leaving_atom": 89}, {"atoms": "Si2–C4", "group": "CH₂(Si)", "length_ang": 1.869, "bond_order": 0.77, "charge": -1.11, "angle_from_the_leaving_atom": 90}, {"atoms": "Si2–F8", "group": "F", "length_ang": 1.702, "bond_order": 0.51, "charge": -0.64, "hydrogen_bonds_accepted": 0, "angle_from_the_leaving_atom": 175}]}, {"point": "saddle 2", "what": "Between the two ends of its descents, Si2–N6 breaks.", "unstable_mode_per_cm": "105i", "that_mode_mostly_changes": ["Si2–N6"], "free_energy_at_25_C_kJ_per_mol": {"ωB97M-V": -12.3, "PBE0-D3(BJ)": -5.0, "r²SCAN-D4": -9.6, "LC-ωPBE-D3(BJ)": -2.6, "ωB97M-V in C-PCM": -14.6}, "energy_without_thermal_terms_by_ωB97M-V_kJ_per_mol": -94.5, "centre": "Si2", "centre's_charge": 1.84, "centre's_neighbours": [{"atoms": "Si2–N6", "group": "NH₂(Si), which leaves", "length_ang": 2.542, "bond_order": 0.17, "charge": -0.99, "hydrogen_bonds_accepted": 0}, {"atoms": "Si2–O1", "group": "OH", "length_ang": 1.664, "bond_order": 0.71, "charge": -0.86, "hydrogen_bonds_accepted": 1, "angle_from_the_leaving_atom": 79}, {"atoms": "Si2–O3", "group": "OH", "length_ang": 1.647, "bond_order": 0.75, "charge": -0.88, "hydrogen_bonds_accepted": 1, "angle_from_the_leaving_atom": 83}, {"atoms": "Si2–C4", "group": "CH₂(Si)", "length_ang": 1.853, "bond_order": 0.79, "charge": -1.12, "angle_from_the_leaving_atom": 83}, {"atoms": "Si2–F8", "group": "F", "length_ang": 1.657, "bond_order": 0.57, "charge": -0.62, "hydrogen_bonds_accepted": 0, "angle_from_the_leaving_atom": 176}]}, {"point": "the products' complex", "molecules": "Si₂CH₇O₂F + SiH₆N⁺ + Cl⁻ + 3 H₂O", "free_energy_at_25_C_kJ_per_mol": {"ωB97M-V": -78.2, "PBE0-D3(BJ)": -74.8, "r²SCAN-D4": -73.8, "LC-ωPBE-D3(BJ)": -70.8, "ωB97M-V in C-PCM": -85.3}, "energy_without_thermal_terms_by_ωB97M-V_kJ_per_mol": -150.2, "centre": "Si2", "centre's_charge": 1.9, "centre's_neighbours": [{"atoms": "Si2–N6", "group": "NH₃(Si), which leaves", "length_ang": 3.922, "bond_order": 0, "charge": -0.8, "hydrogen_bonds_accepted": 0}, {"atoms": "Si2–O1", "group": "OH", "length_ang": 1.628, "bond_order": 0.8, "charge": -0.92, "hydrogen_bonds_accepted": 0}, {"atoms": "Si2–O3", "group": "OH", "length_ang": 1.633, "bond_order": 0.77, "charge": -0.91, "hydrogen_bonds_accepted": 1}, {"atoms": "Si2–C4", "group": "CH₂(Si)", "length_ang": 1.84, "bond_order": 0.78, "charge": -1.15}, {"atoms": "Si2–F8", "group": "F", "length_ang": 1.625, "bond_order": 0.61, "charge": -0.59, "hydrogen_bonds_accepted": 0}]}], "barrier": {"at_25_C_kJ_per_mol": {"ωB97M-V": 22.6, "PBE0-D3(BJ)": 32.0, "r²SCAN-D4": 25.4, "LC-ωPBE-D3(BJ)": 27.3, "ωB97M-V in C-PCM": 22.8}, "range_over_the_methods_kJ_per_mol": 9.4, "that_range_as_percent_of_ωB97M-V's_barrier": 42, "by_ωB97M-V_it_runs": "from the reactants' complex to saddle 1", "its_parts_by_ωB97M-V_kJ_per_mol": {"energy_in_a_vacuum": 22.7, "the_continuum": 0.3, "zero_point_energy": -2.3, "thermal_enthalpy": -1.3, "minus_T_times_entropy": 3.3}, "the_same_rise_by_the_structures'_B3LYP-D4_kJ_per_mol": 37.8, "the_same_rise_in_repeats_kJ_per_mol": {"ωB97M-V/def2-QZVPPD": 23.4, "ωB97M-V by Psi4": 21.7}}, "rates": [{"celsius": 25, "barrier_by_ωB97M-V_kJ_per_mol": 22.6, "log10_of_the_rate_per_second_with_1_mol_per_L_of_etchant_with_its_parts_together": {"ωB97M-V": 8.8, "PBE0-D3(BJ)": 7.2, "r²SCAN-D4": 8.4, "LC-ωPBE-D3(BJ)": 8.0, "ωB97M-V in C-PCM": 8.8}}, {"celsius": 80, "barrier_by_ωB97M-V_kJ_per_mol": 32.6, "log10_of_the_rate_per_second_with_1_mol_per_L_of_etchant_with_its_parts_together": {"ωB97M-V": 8.0, "PBE0-D3(BJ)": 6.9, "r²SCAN-D4": 7.5, "LC-ωPBE-D3(BJ)": 7.3, "ωB97M-V in C-PCM": 8.8}}], "net_reaction": {"about": "That bond's reaction with the neutral reagent, between separate molecules in the continuum with no explicit water, each at 1 mol/L but for water, which is pure. Against eight measured equilibria, ωB97M-V's net reactions are 28 kJ/mol (109%) too favourable for the four in which HF replaces a borate's OH, and 6 (47%) off on average for the rest. Against the NBS tables (Wagman et al., J. Phys. Chem. Ref. Data 11, Suppl. 2, 1982), ωB97M-V in SMD hydrates a lone HF 14 kJ/mol (43%) too weakly, and a water 4 kJ/mol (16%) too strongly, which by itself makes the side with HF too high.", "smiles": "F + O[Si](O)(C[SiH3])N[SiH3] >> N[SiH3] + O[Si](O)(F)C[SiH3]", "free_energy_at_25_C_kJ_per_mol": {"ωB97M-V": -76.6, "PBE0-D3(BJ)": -71.6, "r²SCAN-D4": -81.1, "LC-ωPBE-D3(BJ)": -70.3, "CCSD(T)": -75.4, "ωB97M-V in C-PCM": -78.3}, "energy_without_thermal_terms_by_ωB97M-V_kJ_per_mol": -68.1}, "other_saddles_or_held_points": {"about": "These are the structures' own B3LYP-D4 energies, with no thermal terms, above the reactants' complex. None is on the paths above.", "list": [{"between": ["intermediate 1", "an adduct"], "is_a_saddle": true, "energy_kJ_per_mol": 14.8, "changing_bonds_ang": ["O–H 1.15", "O–H 1.27"]}, {"between": ["the reactants' complex", "the products' complex"], "is_a_saddle": true, "energy_kJ_per_mol": 48.0, "changing_bonds_ang": ["Si–N 1.94", "Si–F 2.21", "F–H 1.13", "O–H 1.22"]}, {"between": ["the reactants' complex", "an adduct"], "is_a_saddle": true, "energy_kJ_per_mol": 57.0, "changing_bonds_ang": ["Si–F 2.29", "F–H 1.20", "O–H 1.16"]}]}, "starts_in_the_search": 9952, "series": ["Si(OH)₂R–NHSiH₃, in which what changes is the group R on the centre", "Si(CH₂SiH₃)(OH)₂–NHSiH₃ with each etchant"], "structures_ang": {"the separate cluster": ["O 1.724 0.617 -0.516", "Si 0.727 -0.699 -0.399", "O 1.477 -2.098 -0.866", "C -0.741 -0.536 -1.515", "Si -1.819 0.973 -1.259", "N 0.370 -0.731 1.277", "Si 0.544 0.531 2.450", "H 1.904 0.996 -1.389", "H 2.237 -2.396 -0.343", "H -1.373 -1.432 -1.381", "H -0.397 -0.545 -2.565", "H -2.964 0.970 -2.208", "H -1.047 2.224 -1.479", "H -2.369 1.009 0.122", "H -0.027 -1.601 1.632", "H 0.018 1.818 1.931", "H -0.223 0.139 3.658", "H 1.958 0.762 2.850"], "the reactants' complex": ["O 0.437 -1.138 1.181", "Si -0.419 -0.933 -0.179", "O -1.951 -0.429 0.026", "C -0.358 -2.436 -1.225", "Si -0.923 -4.044 -0.426", "N 0.411 0.448 -1.087", "Si 0.220 0.603 -2.897", "F 3.025 0.853 -0.023", "Cl -2.447 1.791 2.101", "O 0.333 0.767 3.064", "O 1.929 2.342 1.502", "O -0.347 2.908 0.096", "H 0.429 -0.467 1.916", "H -2.165 0.283 0.685", "H -0.982 -2.275 -2.122", "H 0.680 -2.584 -1.574", "H -0.025 -4.413 0.696", "H -2.306 -3.909 0.099", "H -0.903 -5.136 -1.431", "H 0.080 1.356 -0.667", "H 0.726 1.943 -3.248", "H -1.222 0.457 -3.171", "H 1.020 -0.478 -3.499", "H 1.426 0.437 -0.848", "H -1.093 2.708 0.712", "H 0.403 0.535 4.003", "H -0.577 1.130 2.932", "H 2.575 1.500 0.658", "H 1.468 1.794 2.184", "H 1.181 2.719 0.976", "H -0.626 3.669 -0.436"], "saddle 1": ["O -0.901 -0.021 0.370", "Si 0.416 -0.004 -0.607", "O 1.777 -0.781 -0.124", "C 0.509 1.476 -1.693", "Si -1.028 2.556 -1.704", "N -0.082 -1.394 -1.779", "Si 1.224 -2.196 -2.773", "F 1.304 1.486 1.065", "Cl -1.302 -2.996 0.800", "O 0.445 0.840 3.155", "O 0.531 -1.807 3.108", "O -2.042 1.450 2.406", "H -1.197 -0.929 0.642", "H 2.320 -0.278 0.504", "H 1.365 2.097 -1.390", "H 0.698 1.148 -2.730", "H -2.213 1.771 -2.134", "H -0.846 3.683 -2.655", "H -1.295 3.117 -0.357", "H -0.532 -2.117 -1.173", "H 0.537 -2.835 -3.913", "H 1.871 -3.186 -1.896", "H 2.141 -1.132 -3.219", "H 0.900 1.167 2.125", "H -0.842 -1.064 -2.391", "H 0.454 -0.166 3.169", "H -0.515 1.103 3.067", "H 0.255 -2.223 3.939", "H -0.044 -2.210 2.415", "H -2.153 2.395 2.220", "H -1.755 1.050 1.554"], "intermediate 1": ["O -1.329 0.941 -0.697", "Si 0.327 0.638 -0.796", "O 1.203 0.496 0.622", "C 1.156 0.219 -2.418", "Si 2.972 -0.202 -2.234", "N -0.265 -1.352 -0.583", "Si -1.752 -1.860 -1.452", "F 0.702 2.296 -0.880", "Cl 0.591 -1.918 2.561", "O -2.804 0.561 1.570", "O -1.017 0.469 3.363", "O 0.590 2.280 2.569", "H -1.564 1.863 -0.885", "H -1.781 0.492 2.656", "H 1.091 1.093 -3.086", "H 0.676 -0.625 -2.938", "H 3.726 0.919 -1.616", "H 3.149 -1.406 -1.378", "H 3.586 -0.492 -3.557", "H 0.529 -1.935 -0.875", "H -2.914 -1.525 -0.608", "H -1.799 -1.183 -2.762", "H -1.681 -3.327 -1.654", "H 1.339 2.451 3.161", "H -0.376 1.248 3.126", "H -3.290 -0.274 1.486", "H -2.300 0.658 0.723", "H -0.491 -0.376 3.172", "H 1.136 -0.320 1.165", "H 0.953 1.741 1.819", "H -0.361 -1.570 0.424"], "saddle 2": ["O -1.248 1.006 -0.718", "Si 0.412 0.894 -0.782", "O 1.163 0.614 0.657", "C 1.220 0.331 -2.351", "Si 2.981 -0.297 -2.178", "N -0.225 -1.558 -0.575", "Si -1.685 -2.000 -1.445", "F 0.763 2.513 -0.837", "Cl 0.823 -1.811 2.602", "O -2.724 0.467 1.529", "O -1.011 0.400 3.393", "O 0.607 2.281 2.770", "H -1.603 1.877 -0.960", "H -1.741 0.405 2.649", "H 1.248 1.198 -3.034", "H 0.630 -0.451 -2.852", "H 3.853 0.730 -1.553", "H 3.022 -1.520 -1.334", "H 3.541 -0.636 -3.512", "H 0.607 -2.050 -0.910", "H -2.853 -1.573 -0.645", "H -1.684 -1.335 -2.768", "H -1.773 -3.467 -1.670", "H 0.178 3.100 2.477", "H -0.412 1.221 3.213", "H -3.184 -0.380 1.410", "H -2.209 0.607 0.697", "H -0.419 -0.401 3.198", "H 1.082 -0.233 1.153", "H 0.914 1.832 1.946", "H -0.274 -1.762 0.431"], "the products' complex": ["O 2.569 -1.374 1.124", "Si 1.842 -1.396 -0.333", "O 1.336 0.081 -0.810", "C 0.448 -2.585 -0.503", "Si -0.327 -2.783 -2.202", "N -1.334 0.896 -0.120", "Si -2.872 0.501 -0.996", "F 3.023 -1.883 -1.336", "Cl 1.776 0.740 3.208", "O -1.114 -0.204 2.441", "O 2.033 2.290 0.525", "O -0.393 3.555 0.067", "H 2.025 1.910 1.439", "H 1.705 0.910 -0.397", "H -0.344 -2.269 0.200", "H 0.792 -3.579 -0.167", "H -0.833 -1.479 -2.703", "H 0.665 -3.301 -3.178", "H -1.469 -3.731 -2.143", "H -1.142 1.926 -0.041", "H -3.939 1.237 -0.292", "H -2.699 0.956 -2.388", "H -3.042 -0.960 -0.897", "H 2.903 2.706 0.419", "H -0.477 0.507 -0.565", "H -1.735 0.145 3.098", "H -0.225 0.095 2.748", "H 2.298 -0.720 1.819", "H -0.666 4.056 0.851", "H 0.517 3.236 0.269", "H -1.321 0.517 0.863"]}, "run_times": ["search by a learned potential (OrbMol-v2) plus a model of solvation (31 atoms): 714 s on 32 vCPUs (AMD EPYC).", "convergence of saddles, with the descents to their ends, by B3LYP-D4 in C-PCM water, in PySCF, 5 runs (31 atoms): 479 to 982 s each on 16 vCPUs (AMD EPYC, Intel Xeon).", "relaxation of the lowest candidates by B3LYP-D4 in C-PCM water, in PySCF, 3 runs (31 atoms): 533 to 614 s each on 16 vCPUs (AMD EPYC, Intel Xeon).", "vibrations by B3LYP-D4 in C-PCM water, in PySCF, 5 runs (31 atoms): 758 to 965 s each on 32 vCPUs (AMD EPYC, Intel Xeon).", "def2-TZVPD single points in PySCF, in four functionals in SMD water, and in ωB97M-V also in C-PCM and a vacuum, 7 runs (31 atoms): 539 to 778 s each on 8 vCPUs (AMD EPYC, Intel Xeon).", "search by a learned potential (OrbMol-v2) plus a model of solvation, 3 runs (13 to 18 atoms): 39 to 255 s each on 16 vCPUs (AMD EPYC, Intel Xeon).", "relaxation of the lowest candidates by B3LYP-D4 in C-PCM water, in PySCF (18 atoms): 223 s on 8 vCPUs (AMD EPYC).", "vibrations by B3LYP-D4 in C-PCM water, in PySCF (18 atoms): 230 s on 16 vCPUs (Intel Xeon).", "relaxation of the lowest candidates by B3LYP-D4 in C-PCM water, in PySCF, 4 runs (2 to 13 atoms): 12 to 258 s each on 4 vCPUs (AMD EPYC).", "vibrations by B3LYP-D4 in C-PCM water, in PySCF, 4 runs (2 to 13 atoms): 7 to 311 s each on 4 vCPUs (AMD EPYC).", "search by a learned potential (OrbMol-v2) plus a model of solvation, 2 runs (2 to 7 atoms): 11 to 22 s each on 4 vCPUs (AMD EPYC).", "ωB97M-V/def2-QZVPPD single point in SMD water, in PySCF, 5 runs (31 atoms): 307 to 511 s each on 16 vCPUs (AMD EPYC, Intel Xeon).", "def2-TZVPD single points in PySCF, in four functionals in SMD water, and in ωB97M-V also in C-PCM and a vacuum, 5 runs (2 to 18 atoms): 11 to 272 s each on 4 vCPUs (AMD EPYC, Intel Xeon).", "ωB97M-V/def2-QZVPPD single point in SMD water, in PySCF (18 atoms): 169 s on 8 vCPUs (AMD EPYC).", "ωB97M-V/def2-QZVPPD single point in SMD water, in PySCF (13 atoms): 96 s on 4 vCPUs (AMD EPYC)."]}